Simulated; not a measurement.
{"formula": "Rb2CuClF3", "space_group": "Aea2", "property": "magnetic ground state among collinear orders", "method": {"name": "r²SCAN", "program": "dft", "known_error": "On insulators without a U in our tests, it told rightly whether a magnet has a net moment or is an antiferromagnet in 124 of 135, missed measured ordered moments by 0.4 μB on average, and gave an order to 9 of 22 that really have none. Its competing phases and elements may have used any of our builds. Put on one zero, their energies agreed within 0.13 meV per atom in nine of ten, but about one magnetic run in fifty ended in another state."}, "notes": ["The moments are spins alone, and a site's is that within a sphere whose radius is about 0.4 of its atom's shortest bond.", "A label such as F1 counts that element's sites, in the structure's order."], "caution": "Some of these results are doubtful; see the notes after them.", "values": {"magnetic_order": "ferromagnetic", "kind_of_order_is_decided_in_this_method": false, "net_moment_μB_per_formula_unit": 1.0, "magnetisation_T": 0.08, "site_moments_μB": {"Cu": 0.72, "Cl": 0.06, "F1": 0.08, "F2": 0.07}, "list_of_orders": [{"order": "spins opposed in none of the Cu–Cu pairs at 4.44 Å and all at 7.98 Å", "energy_meV_per_magnetic_atom": 0.0}, {"order": "parallel spins", "energy_meV_per_magnetic_atom": 0}, {"order": "spins opposed in 1/4 of the Cu–Cu pairs at 4.44 Å and 1/4 at 7.98 Å", "energy_meV_per_magnetic_atom": 2.5}, {"order": "spins opposed in half of the Cu–Cu pairs at 4.44 Å and all at 7.98 Å", "energy_meV_per_magnetic_atom": 5.0}, {"order": "spins opposed in all of the Cu–Cu pairs at 4.44 Å and all at 7.98 Å", "energy_meV_per_magnetic_atom": 10.6}]}, "structure": {"cell": {"a": 6.285, "b": 6.285, "c": 14.673}, "sites": [["Rb", "4a", 0, 0, 0], ["Rb", "4a", 0, 0, 0.2517], ["Cu", "4a", 0, 0, 0.6217], ["Cl", "4a", 0, 0, 0.7809], ["F", "4a", 0, 0, 0.4925], ["F", "8b", 0.2138, 0.2138, 0.6229]], "relaxed_in": "r²SCAN", "starting_structure": "a calculated one, made by putting other elements into a structure from the Materials Project or the Crystallography Open Database and relaxing it with the learned potential PET-OMat"}, "ground_state": {"method": "r²SCAN", "program": "dft", "energy_above_hull_meV_per_atom": 36}, "notes_on_the_results": {"notes": ["By their coarse meshes of k-points, the list's energies can be several meV off.", "The magnetic order is undecided, since the lowest states are too close to rank with confidence. One of them has opposed spins and no net moment, and the values are for another.", "This is the lowest state found from ten collinear starts. The list's distances and energies, per Cu, are from rougher runs with fewer k-points, on the structure relaxed from parallel spins. With the full k-points, and relaxed only where that promised a gain, the best other state lies within 0.1 meV per Cu of it. In the rougher runs, an opposed order at +2.5 meV per Cu has a gap in r²SCAN that is 0.09 eV narrower than parallel spins'. The list leaves out further states, from +5.0 up.", "Without a U, the gap in r²SCAN of a compound with moments on an open d shell can be several times too narrow."]}}